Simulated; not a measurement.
{"formula": "CaZn2P2", "space_group": "P-3m1", "property": "relaxed structure and ground state", "method": {"name": "vdW-DF2", "program": "VASP 6.6.1", "in_general": "The crystal is relaxed with density functional theory in VASP, a plane-wave PAW code, using vdW-DF2, a nonlocal van der Waals functional, with spin. DFT starts from a learned potential's guess (PET-MAD or PET-OMat) where that lies near the starting structure, and from the starting structure too where the guess goes far. A few collinear magnetic orders are tried wherever a moment survives, and the relaxation keeps the starting symmetry unless such an order lowers it. All this is at 0 K, for perfectly ordered crystals, without zero-point energy, spin–orbit coupling or a Hubbard U. VASP gives the energies, forces and stresses, and our own optimiser moves the atoms and the cell, with the stress corrected for the finite cutoff."}, "values": {"volume_Å3_per_atom": 20.78, "density_g_per_cm3": 3.72, "formation_energy_eV_per_atom": -0.742, "band_gap_eV": 0.75, "least_direct_gap_eV": 0.75, "magnetic_order": "none"}, "structure": {"cell": {"a": 4.135, "c": 7.016}, "sites": [["Ca", "1a", 0, 0, 0], ["Zn", "2d", "1/3", "2/3", 0.3616], ["P", "2d", "1/3", "2/3", 0.7416]], "relaxed_in": "vdW-DF2", "starting_structure": "a measured one from the Crystallography Open Database", "before_relaxation": {"space_group": "P-3m1", "cell": {"a": 4.038, "c": 6.836}, "sites": [["Ca", "1a", 0, 0, 0], ["Zn", "2d", "1/3", "2/3", 0.3682], ["P", "2d", "1/3", "2/3", 0.7394]]}}, "measured": ["Measured at an unlisted temperature: a = 4.038 Å and c = 6.836 Å (Zeitschrift für Naturforschung B 32, 753, 1977; COD 7221217). The relaxed volume is 7.6% larger. In the measured cell, the relaxed fractional coordinates put every atom within 0.05 Å of its measured place."], "notes_on_the_results": {"notes": ["Relaxed CaZn₂P₂: space group P-3m1, 5 atoms in the primitive cell, 20.78 Å³ per atom, 3.72 g/cm³", "Neighbours: Ca has 6 P at 3.00 Å [CaP₆ octahedron]. Zn has 4 P (3 at 2.49 and 1 at 2.67 Å) and 3 Zn at 3.08 Å [ZnP₄ tetrahedron]. P has 4 Zn (3 at 2.49 and 1 at 2.67 Å) and 3 Ca at 3.00 Å. The shortest Ca–Zn distance is 3.48 Å.", "Formation energy: −0.742 eV per atom, from fcc Ca (space group Fm-3m), hcp Zn (space group P6_3/mmc) and black P (space group Cmce; measured enthalpies usually start from red P or else from white P, which lies higher).", "Magnetism: no moments survive from a start with parallel spins.", "Band gap (vdW-DF2): 0.75 eV, direct, at Γ."]}, "run_times": {"this_calculation": ["VASP, vdW-DF2 single point, 3 runs (5 atoms): from 22 s (243 k-points) to 30 s (288 k-points) on 16 vCPUs, summing to 76 s.", "The learned potential PET-OMat, finite-difference Hessian to precondition DFT's relaxation (5 atoms): 8 s on 4 vCPUs (Intel Xeon).", "VASP, vdW-DF2 relaxation (5 atoms, 144 k-points, 4 steps): 77 s on 16 vCPUs (AMD EPYC).", "VASP, vdW-DF2 single point with band energies (5 atoms, 243 k-points, bands at 177 k-points): 61 s on 16 vCPUs (AMD EPYC).", "Together these used 58 vCPU-minutes."]}}